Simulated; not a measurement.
{"formula": "Cu2CdGeSe2S2", "space_group": "Fmm2", "property": "point defect", "of": {"defect": "In on Cd's site"}, "method": {"name": "r²SCAN supercell at one k-point, searched from several starting structures in PBEsol, corrected for its size, and set against HSE06's band edges", "program": "VASP 6.6.1, with our DFT code for the band edges and the permittivity, and pydefect 0.10.1 for the correction"}, "notes": ["Only the nearest neighbours are listed, so longer bonds may be left out.", "The remaining notes are on the crystal's structure and ground state.", "r²SCAN puts Cu's and Ag's filled d levels too high, so such a compound's gap is typically 0.6 to 1.1 eV too narrow, and can close."], "caution": "Some of these results are doubtful; see the notes after them.", "structure": {"cell": {"a": 7.944, "b": 7.976, "c": 10.792}, "sites": [["Cu", "8b", 0.25, 0.25, 0], ["Cd", "4a", 0, 0, 0.228], ["Ge", "4a", 0, 0, 0.7329], ["Se", "8c", 0, 0.2324, 0.8714], ["S", "8d", 0.2248, 0, 0.6024]], "relaxed_in": "r²SCAN", "starting_structure": "a calculated one from the Open Quantum Materials Database"}, "values": {"host_band_gap_eV": 1.22, "stable_charges": [1, 0], "transition_levels": [{"charges": "+1/0", "above_valence_band_eV": 1.21, "below_conduction_band_eV": 0.01, "kind": "shallow donor"}], "formation_energy_with_fermi_level_at_valence_band_top_eV": {"+1": -0.28, "0": 0.92, "-1": 2.73}, "formation_energy_with_fermi_level_in_mid_gap_eV": 0.33, "growth_for_these_energies": {"favours_the_defect": "most", "chemical_potentials_from_elements_at_0_K_eV": {"In": -1.17, "Cd": -1.05}, "in_equilibrium_with": ["the phases into which the crystal would decompose, in its place", "solid CdSe from the Materials Project", "solid GeSe₂ from the Materials Project", "solid InGeSe₃ from OQMD"]}}, "ground_state": {"method": "r²SCAN", "program": "our DFT code", "energy_above_hull_meV_per_atom": 16, "magnetic_order": "none"}, "notes_on_the_results": {"notes": ["Charges from +1 to −1 were calculated, in a supercell of 48 atoms whose images lie 10.4 Å apart. There, at one mean-value k-point, away from Γ, VASP relaxed eleven defect structures with PBEsol, and then, with r²SCAN, the best at each charge that the defect held. A relaxation stops, often at its first step in the second functional, once it is predicted to gain under 4 meV more in the first or 8 meV in the second, and that gain is counted. One that runs out of steps may have up to 50 meV left. The size correction (after Kumagai and Oba) uses a static permittivity of 11.3 to 11.8 by axis, from our DFT code's perturbation theory with r²SCAN. That functional gives this crystal a direct gap of only 0.48 eV, so the permittivity is a rough one, from a coarse k-mesh that avoids the points of high symmetry.", "Aligned by the mean electrostatic potential, HSE06's valence-band top lies 0.59 eV below r²SCAN's, and its conduction-band bottom 0.14 eV above r²SCAN's, whose gap is 0.49 eV with the supercell's settings. Unless it is said below, a deep level stays put while those edges move, so its depth changes by that edge's shift.", "The level (+1/0) is shallow: no deeper state of its electron was found by a search that began in PBEsol, and a hydrogen-like model with a calculated band mass of 0.13 free-electron masses binds it by roughly 0.013 eV. No negative state was found to be stable in the gap (though the crossing (+1/−1) lies only 0.29 eV inside the conduction band).", "At a charge of +1, it has 2 S at 2.54 Å and 2 Se at 2.62 Å, where Cd had 2 S at 2.57 Å and 2 Se at 2.64 Å.", "At a charge of −1 it or the atoms near it can rearrange, but the best such structure that was found misses being stable by 0.59 eV where it comes nearest: it has 2 S at 2.80 to 2.86 Å, 2 Se at 2.90 to 2.99 Å and 2 Cu at 3.14 to 3.19 Å, where Cd had 2 S at 2.57 Å and 2 Se at 2.64 Å, and lies 0.6 Å off the site.", "These energies put the crystal 16 meV per atom above its competing phases of other formulas, which is within the functional's error, so it is taken as level with them, which narrows the chemical potentials' range or fixes them.", "With the Fermi level less than 0.28 eV above the valence-band top its energy is below zero, so it would form until it had pushed the Fermi level back."], "on_the_method": {"known_error": "Twenty donors' levels were 0.15 eV from measured ones on average, but the seven deeper than 0.1 eV were 0.4 off and the worst 1.4; formation energies were 0.5 eV off for Schottky and Frenkel pairs, nearly all in halides, and a like calculation of neutral oxygen vacancies was 0.8 eV off."}}, "run_times": {"this_property": ["Our DFT code, r²SCAN single point (8 atoms, 4×4×4 k-mesh): 10 s on 4 vCPUs (Intel Xeon).", "Our DFT code, HSE06 single point with band energies (8 atoms, 5×5×5 k-mesh, bands at 2 k-points): 1.7 min on 16 vCPUs (Intel Xeon).", "Our DFT code, r²SCAN single point with band energies (8 atoms, 5×5×5 k-mesh, bands at 4 k-points): 13 s on 4 vCPUs (Intel Xeon).", "Our DFT code, r²SCAN DFPT permittivity and Born charges with their ground state (8 atoms, 4×4×4 k-mesh): 14 min on 4 vCPUs (Intel Xeon).", "Our DFT code, r²SCAN DFPT Γ-point phonons with their ground state (8 atoms, 4×4×4 k-mesh): 67 s on 16 vCPUs (Intel Xeon).", "pydefect, finite-size charge corrections, 10 runs: 2 to 3 s each on 4 vCPUs, summing to 23 s.", "Its runs, timed or not, include those on the perfect crystal, and any on an element, but not those behind its hull of competing phases."]}}